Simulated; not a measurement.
{"material": "ErSi on AlSb(001)", "family": "semiconductors under one contact", "design": {"semiconductor": "AlSb", "face": "(001)", "contact": "ErSi"}, "name": "ErSi on AlSb(001)", "semiconductor": "AlSb", "semiconductor_face": "(001)", "contact": "ErSi", "contact_structure": "CrB type", "contact_space_group": "Cmcm", "spin": "none, so any magnetic order is left out", "terminating_element": null, "segregated_element": null, "method": "Periodic cells of alternating semiconductor and contact, each with two interfaces and its own orientation of the contact, which takes the strain. The learned potential PET-MAD chose each cell's endings and arrangement. Our DFT code then relaxed all but the semiconductor's middle in r²SCAN (PAW, 480 eV). A barrier joins r²SCAN's Fermi level to the bulk's HSE06 band edges through the electrostatic potential in that middle, with spin–orbit coupling in the valence edge. It and the interface energy are means of the cell's two interfaces. The interface energy is against the bulk semiconductor and the strained contact, whose strain energy is the learned potential's, at the chemical potentials given, and against the pure element for any added atoms. A relaxation has settled once its forces are under 0.12 eV/Å and the next step promises under 0.03 eV, or once they are under 0.35 eV/Å and two steps have gained under 0.03 eV.", "check_against_measurements": {"summary": "The calculated electron barriers were compared with 84 published values, for cleanly laid metals and a few silicides on 16 semiconductors, and their difference between two semiconductors under one contact was 0.42 eV off (root mean square), or 0.38 eV without two partly finished cases. Diamond, SiC, GaN and ZnO were then set aside, as their barriers had been 0.6 to 1.2 eV off in separate checks of changing the contact, and on the other eleven it was 0.30 eV off, against 0.58 eV for predicting none, with barriers that were 0.16 eV too low on average, and nearly 0.4 eV on ZnS, ZnTe and CdTe. The difference between two contacts on one III–V crystal was worse than predicting none, and so was that between two nitrides or other such compounds on Si or Ge. On Ge, counting a later comparison, six of the seven contacts that were calculated under 0.35 eV measure 0.49 to 0.60. The ordered alloys, InAs, GaSb, AlSb, AlP, BP, BAs, BeTe, CdSe, the polar faces of CdS, compound contacts on any of these but Si and Ge, hole barriers, interface energies and the effect of changing the face are unchecked.", "properties": {"electron barrier": {"bar": "missed, with an error in a change of 0.42 eV, against a bar of 0.40 and 1.50 for predicting no change, once two partly finished cases are counted", "least_change_taken_as_resolved": "0.45 eV"}}, "failed": {"a barrier's change between two contacts on one III–V crystal": "an error in a change of 0.22 eV, against a bar of 0.40 and 0.17 for predicting no change", "a barrier's change between two nitrides or other such compounds on Si or Ge": "an error in a change of 0.36 eV, against a bar of 0.40 and 0.26 for predicting no change"}}, "known_limit": "Where our DFT code holds a lanthanide's 4f shell in the core, it uses pslibrary's PAW files with an added f projector. That projector was set by agreement with VASP, so a repeat in VASP isn't wholly independent.", "notes": ["the 4f electrons of Er are held in the core, as for a trivalent atom", "every interface is clean and at 0 K; the search lets the outer 3 to 4 Å of each crystal mix, which for a reactive metal can take up most or all of the contact, as that may be only 11 Å thick", "the search is short and can miss the lowest arrangement, and the barriers have no image lowering or band bending", "the k-mesh is shifted to leave out the zone's centre, so states at a band's very edge aren't sampled; a negative barrier means that the Fermi level lies in the band, and its size is rough", "VASP supplied the band edges' small steps from the k-mesh to the true extrema, and the spin–orbit shift", "the learned potential was given Y in place of Er"], "caution": "Some of these results are doubtful; see the notes after them.", "electron_barrier_eV": 0.92, "hole_barrier_eV": 0.65, "hse06_band_gap_eV": 1.57, "interface_energy_J_per_m2": 0.42, "values_are": "means over the cells", "cells_without_a_result": 0, "barrier_standard_error_eV": 0.12, "barrier_standard_error_is": "from these cells' scatter", "chemical_potentials_against_the_elements_eV": {"Al": -0.27, "Sb": -0.27, "Er": -0.9, "Si": -0.9}, "cells": [{"contact_face": "(110)", "contact_strains_percent": [4.5, 3.0], "area_angstrom2": 114.6, "formula": "Al48Er41Sb55Si30", "electron_barrier_eV": 0.8, "hole_barrier_eV": 0.77, "interface_energy_J_per_m2": 0.54, "rough_electron_barriers_at_the_semiconductors_upper_and_lower_faces_from_the_field_in_its_middle_eV": [0.89, 0.71], "k_mesh": [4, 2, 1], "largest_force_eV_per_angstrom": 0.033, "relaxation_settled": true, "thickest_mixed_layer_angstrom": 0.9, "contact_atoms": 71, "contact_atoms_over_3.6_angstrom_from_the_semiconductors": 50, "structure_from_the_learned_potential": {"lattice_angstrom": [[4.37, 8.74, 0.0], [-8.74, 8.74, 0.0], [3.555, -4.525, 41.023]], "species": ["Si", "Si", "Si", "Si", "Si", "Si", "Si", "Si", "Si", "Si", "Er", "Er", "Er", "Er", "Er", "Er", "Er", "Er", "Er", "Sb", "Sb", "Sb", "Sb", "Er", "Sb", "Sb", "Al", "Al", "Al", "Al", "Al", "Al", "Sb", "Sb", "Sb", "Sb", "Sb", "Sb", "Al", "Al", "Al", "Al", "Al", "Al", "Sb", "Sb", "Sb", "Sb", "Sb", "Sb", "Al", "Al", "Al", "Al", "Al", "Al", "Sb", "Sb", "Sb", "Sb", "Sb", "Sb", "Al", "Al", "Al", "Al", "Al", "Al", "Sb", "Sb", "Sb", "Sb", "Sb", "Sb", "Al", "Al", "Al", "Al", "Al", "Al", "Sb", "Sb", "Sb", "Sb", "Sb", "Sb", "Al", "Al", "Al", "Al", "Al", "Al", "Sb", "Sb", "Sb", "Sb", "Sb", "Sb", "Al", "Al", "Al", "Al", "Al", "Al", "Sb", "Sb", "Sb", "Sb", "Sb", "Sb", "Al", "Al", "Al", "Al", "Al", "Al", "Sb", "Er", "Sb", "Sb", "Sb", "Sb", "Sb", "Sb", "Er", "Er", "Er", "Er", "Er", "Er", "Er", "Er", "Er", "Er", "Si", "Si", "Si", "Si", "Si", "Si", "Si", "Si", "Si", "Si", "Er", "Er", "Er", "Er", "Er", "Er", "Er", "Er", "Er", "Er", "Si", "Si", "Si", "Si", "Si", "Si", "Si", "Si", "Si", "Si", "Er", "Er", "Er", "Er", "Er", "Er", "Er", "Er", "Er", "Er"], "cartesian_positions_angstrom": [[-2.611, 6.746, -17.595], [0.06, 1.51, -17.598], [-1.717, 13.698, -17.578], [1.0, 8.462, -17.567], [-5.222, 11.964, -17.557], [1.153, 3.67, -17.023], [-1.442, 8.932, -16.991], [-4.999, 7.257, -16.93], [-4.171, 14.139, -16.889], [2.053, 10.688, -16.919], [-0.226, 6.16, -16.113], [-3.71, 4.547, -16.003], [-2.788, 11.493, -15.933], [-6.304, 9.791, -15.891], [3.478, 8.193, -15.736], [-3.089, 8.012, -14.811], [-2.254, 14.824, -14.798], [0.409, 9.471, -14.798], [-6.025, 13.19, -14.634], [0.419, 2.165, -13.741], [-0.752, 11.942, -13.632], [-4.438, 10.678, -13.397], [-0.07, 6.642, -13.147], [-1.966, 3.932, -13.007], [-4.553, 15.501, -12.958], [-4.302, 6.259, -12.798], [2.763, 9.242, -12.81], [-6.582, 10.753, -11.738], [-2.378, 11.051, -11.718], [-2.278, 15.234, -11.425], [2.023, 6.456, -11.362], [-2.117, 6.617, -11.284], [2.238, 8.8, -10.124], [-6.613, 12.901, -10.072], [-2.134, 8.933, -10.063], [-2.171, 4.238, -10.024], [-6.516, 8.73, -10.022], [-2.312, 13.049, -9.96], [0.058, 8.824, -8.538], [-0.021, 13.114, -8.531], [-8.734, 8.733, -8.516], [-4.326, 8.767, -8.489], [-0.017, 4.333, -8.468], [-4.482, 13.084, -8.448], [-0.001, 2.157, -6.941], [0.014, 6.587, -7.009], [0.007, 10.96, -6.953], [-4.365, 6.558, -6.983], [-4.379, 10.915, -6.926], [-4.383, 15.296, -6.963], [-6.555, 6.555, -5.408], [-6.555, 10.925, -5.408], [2.185, 6.555, -5.408], [-2.185, 2.185, -5.408], [-2.185, 6.555, -5.408], [-2.185, 10.925, -5.408], [-6.555, 8.74, -3.863], [2.185, 4.37, -3.863], [2.185, 8.74, -3.863], [-2.185, 4.37, -3.863], [-2.185, 8.74, -3.863], [-2.185, 13.11, -3.863], [-4.37, 4.37, -2.318], [-4.37, 8.74, -2.318], [-4.37, 13.11, -2.318], [0.0, 0.0, -2.318], [0.0, 4.37, -2.318], [0.0, 8.74, -2.318], [-4.37, 6.555, -0.772], [-4.37, 10.925, -0.772], [-4.37, 15.295, -0.772], [0.0, 2.185, -0.772], [0.0, 6.555, -0.772], [0.0, 10.925, -0.772], [-2.185, 2.185, 0.772], [-2.185, 6.555, 0.772], [-2.185, 10.925, 0.772], [-6.555, 6.555, 0.772], [-6.555, 10.925, 0.772], [2.185, 6.555, 0.772], [-2.185, 4.37, 2.318], [-2.185, 8.74, 2.318], [-2.185, 13.11, 2.318], [-6.555, 8.74, 2.318], [2.185, 4.37, 2.318], [2.185, 8.74, 2.318], [0.0, 0.0, 3.863], [0.0, 4.37, 3.863], [0.0, 8.74, 3.863], [-4.37, 4.37, 3.863], [-4.37, 8.74, 3.863], [-4.37, 13.11, 3.863], [0.0, 2.185, 5.408], [0.0, 6.555, 5.408], [0.0, 10.925, 5.408], [-4.37, 6.555, 5.408], [-4.37, 10.925, 5.408], [-4.37, 15.295, 5.408], [-6.531, 6.687, 6.963], [-6.576, 10.828, 6.922], [2.166, 6.555, 6.908], [-2.163, 2.21, 6.944], [-2.184, 6.43, 7.026], [-2.196, 10.89, 6.922], [2.017, 4.311, 8.323], [-1.991, 13.169, 8.364], [2.174, 8.736, 8.424], [-2.164, 8.722, 8.476], [-2.159, 4.25, 8.672], [-6.576, 8.795, 8.746], [-4.428, 13.103, 9.528], [0.019, 9.684, 9.689], [-4.219, 8.996, 10.136], [4.167, 8.713, 10.177], [0.051, 12.204, 10.223], [0.141, 4.161, 10.283], [-1.075, 6.39, 11.239], [-2.042, 14.21, 11.27], [-5.037, 15.002, 11.342], [-3.621, 11.409, 11.418], [-0.928, 1.867, 12.092], [-6.774, 11.76, 12.082], [-4.086, 7.144, 12.146], [0.202, 8.789, 12.196], [-2.462, 4.4, 13.199], [1.246, 5.989, 13.293], [-1.297, 11.33, 13.342], [-3.956, 16.722, 13.509], [-4.968, 9.64, 13.511], [-4.354, 13.074, 14.312], [-1.829, 7.78, 14.417], [1.74, 9.566, 14.625], [-5.397, 6.051, 14.657], [0.752, 2.551, 14.763], [-0.535, 5.12, 15.52], [3.003, 6.868, 15.549], [-3.05, 10.347, 15.56], [0.422, 12.145, 15.562], [-6.599, 8.685, 15.688], [-2.896, 5.621, 16.148], [0.563, 7.32, 16.154], [-2.04, 12.539, 16.173], [-5.452, 10.908, 16.215], [-0.29, 0.328, 16.278], [1.935, 4.689, 17.273], [-0.678, 9.914, 17.283], [-3.335, 15.146, 17.281], [-1.582, 2.932, 17.335], [-4.161, 8.183, 17.287], [-1.091, 6.33, 18.414], [-3.676, 11.583, 18.436], [2.378, 8.064, 18.419], [-4.581, 4.59, 18.393], [-7.189, 9.859, 18.442], [-2.357, 8.919, 19.531], [-4.998, 14.152, 19.521], [1.113, 10.66, 19.552], [-5.863, 7.17, 19.505], [0.251, 3.679, 19.544], [-4.771, 9.379, 20.106], [1.324, 5.872, 20.119], [-1.274, 11.133, 20.136], [-3.919, 16.366, 20.092], [-2.179, 4.131, 20.138], [-6.056, 11.943, 21.238], [0.035, 8.449, 21.25], [-2.562, 13.71, 21.208], [-0.854, 1.464, 21.236], [-3.455, 6.706, 21.202], [-0.354, 4.882, 22.374], [-2.954, 10.129, 22.371], [3.171, 6.616, 22.342], [0.496, 11.864, 22.424], [-6.489, 8.359, 22.3]]}, "structure_relaxed_in_r2scan": {"lattice_angstrom": [[4.37, 8.74, 0.0], [-8.74, 8.74, 0.0], [3.556, -4.543, 40.731]], "species": ["Si", "Si", "Si", "Si", "Si", "Si", "Si", "Si", "Si", "Si", "Er", "Er", "Er", "Er", "Er", "Er", "Er", "Er", "Er", "Sb", "Sb", "Sb", "Sb", "Er", "Sb", "Sb", "Al", "Al", "Al", "Al", "Al", "Al", "Sb", "Sb", "Sb", "Sb", "Sb", "Sb", "Al", "Al", "Al", "Al", "Al", "Al", "Sb", "Sb", "Sb", "Sb", "Sb", "Sb", "Al", "Al", "Al", "Al", "Al", "Al", "Sb", "Sb", "Sb", "Sb", "Sb", "Sb", "Al", "Al", "Al", "Al", "Al", "Al", "Sb", "Sb", "Sb", "Sb", "Sb", "Sb", "Al", "Al", "Al", "Al", "Al", "Al", "Sb", "Sb", "Sb", "Sb", "Sb", "Sb", "Al", "Al", "Al", "Al", "Al", "Al", "Sb", "Sb", "Sb", "Sb", "Sb", "Sb", "Al", "Al", "Al", "Al", "Al", "Al", "Sb", "Sb", "Sb", "Sb", "Sb", "Sb", "Al", "Al", "Al", "Al", "Al", "Al", "Sb", "Er", "Sb", "Sb", "Sb", "Sb", "Sb", "Sb", "Er", "Er", "Er", "Er", "Er", "Er", "Er", "Er", "Er", "Er", "Si", "Si", "Si", "Si", "Si", "Si", "Si", "Si", "Si", "Si", "Er", "Er", "Er", "Er", "Er", "Er", "Er", "Er", "Er", "Er", "Si", "Si", "Si", "Si", "Si", "Si", "Si", "Si", "Si", "Si", "Er", "Er", "Er", "Er", "Er", "Er", "Er", "Er", "Er", "Er"], "cartesian_positions_angstrom": [[-2.599, 6.76, -17.547], [0.054, 1.49, -17.51], [-1.68, 13.67, -17.507], [1.002, 8.426, -17.505], [-5.224, 11.94, -17.477], [1.102, 3.669, -16.921], [-1.439, 8.962, -16.932], [-4.997, 7.291, -16.859], [-4.171, 14.147, -16.809], [2.045, 10.728, -16.802], [-0.258, 6.183, -16.064], [-3.672, 4.589, -15.972], [-2.783, 11.513, -15.914], [-6.331, 9.83, -15.848], [3.431, 8.22, -15.728], [-3.1, 8.014, -14.821], [-2.245, 14.812, -14.82], [0.409, 9.442, -14.784], [-5.966, 13.183, -14.677], [0.425, 2.174, -13.666], [-0.751, 11.867, -13.657], [-4.439, 10.649, -13.39], [-0.066, 6.637, -13.127], [-1.936, 3.979, -13.123], [-4.565, 15.464, -12.99], [-4.321, 6.242, -12.853], [2.809, 9.186, -12.809], [-6.554, 10.788, -11.713], [-2.366, 11.052, -11.72], [-2.285, 15.228, -11.443], [2.018, 6.454, -11.361], [-2.136, 6.611, -11.31], [2.227, 8.796, -10.111], [-6.585, 12.921, -10.032], [-2.157, 8.917, -10.06], [-2.164, 4.225, -10.083], [-6.526, 8.722, -10.031], [-2.296, 13.054, -9.957], [0.044, 8.814, -8.534], [0.012, 13.115, -8.554], [-8.74, 8.732, -8.516], [-4.341, 8.756, -8.493], [-0.034, 4.335, -8.492], [-4.451, 13.088, -8.428], [-0.003, 2.164, -6.941], [0.01, 6.58, -7.0], [0.008, 10.961, -6.954], [-4.363, 6.55, -6.977], [-4.379, 10.906, -6.919], [-4.379, 15.304, -6.946], [-6.555, 6.555, -5.408], [-6.555, 10.925, -5.408], [2.185, 6.555, -5.408], [-2.185, 2.185, -5.408], [-2.185, 6.555, -5.408], [-2.185, 10.925, -5.408], [-6.555, 8.74, -3.863], [2.185, 4.37, -3.863], [2.185, 8.74, -3.863], [-2.185, 4.37, -3.863], [-2.185, 8.74, -3.863], [-2.185, 13.11, -3.863], [-4.37, 4.37, -2.318], [-4.37, 8.74, -2.318], [-4.37, 13.11, -2.318], [0.0, 0.0, -2.318], [0.0, 4.37, -2.318], [0.0, 8.74, -2.318], [-4.37, 6.555, -0.772], [-4.37, 10.925, -0.772], [-4.37, 15.295, -0.772], [0.0, 2.185, -0.772], [0.0, 6.555, -0.772], [0.0, 10.925, -0.772], [-2.185, 2.185, 0.772], [-2.185, 6.555, 0.772], [-2.185, 10.925, 0.772], [-6.555, 6.555, 0.772], [-6.555, 10.925, 0.772], [2.185, 6.555, 0.772], [-2.185, 4.37, 2.318], [-2.185, 8.74, 2.318], [-2.185, 13.11, 2.318], [-6.555, 8.74, 2.318], [2.185, 4.37, 2.318], [2.185, 8.74, 2.318], [0.0, 0.0, 3.863], [0.0, 4.37, 3.863], [0.0, 8.74, 3.863], [-4.37, 4.37, 3.863], [-4.37, 8.74, 3.863], [-4.37, 13.11, 3.863], [0.0, 2.185, 5.408], [0.0, 6.555, 5.408], [0.0, 10.925, 5.408], [-4.37, 6.555, 5.408], [-4.37, 10.925, 5.408], [-4.37, 15.295, 5.408], [-6.535, 6.672, 6.987], [-6.576, 10.839, 6.942], [2.176, 6.564, 6.912], [-2.156, 2.199, 6.959], [-2.18, 6.448, 7.04], [-2.195, 10.898, 6.949], [2.063, 4.332, 8.346], [-1.98, 13.168, 8.415], [2.154, 8.727, 8.446], [-2.183, 8.722, 8.509], [-2.126, 4.251, 8.67], [-6.612, 8.8, 8.754], [-4.398, 13.103, 9.607], [0.001, 9.669, 9.735], [-4.262, 8.988, 10.156], [4.127, 8.722, 10.22], [0.094, 12.185, 10.246], [0.162, 4.248, 10.281], [-1.124, 6.333, 11.395], [-2.019, 14.096, 11.372], [-5.005, 15.006, 11.405], [-3.576, 11.35, 11.445], [-1.01, 1.854, 12.17], [-6.866, 11.745, 12.129], [-4.224, 7.2, 12.196], [0.19, 8.834, 12.26], [-2.541, 4.372, 13.268], [1.25, 6.006, 13.346], [-1.33, 11.352, 13.43], [-3.973, 16.765, 13.539], [-4.992, 9.711, 13.548], [-4.323, 13.08, 14.38], [-1.842, 7.766, 14.445], [1.724, 9.54, 14.689], [-5.404, 6.007, 14.679], [0.737, 2.577, 14.794], [-0.528, 5.09, 15.516], [3.016, 6.849, 15.517], [-3.054, 10.311, 15.558], [0.386, 12.122, 15.581], [-6.582, 8.685, 15.673], [-2.934, 5.642, 16.144], [0.538, 7.327, 16.132], [-2.052, 12.543, 16.187], [-5.484, 10.956, 16.2], [-0.296, 0.376, 16.274], [1.938, 4.71, 17.229], [-0.707, 9.905, 17.256], [-3.35, 15.166, 17.23], [-1.597, 2.945, 17.295], [-4.174, 8.19, 17.244], [-1.09, 6.318, 18.335], [-3.675, 11.569, 18.371], [2.372, 8.052, 18.342], [-4.583, 4.582, 18.332], [-7.178, 9.863, 18.376], [-2.357, 8.89, 19.434], [-4.98, 14.131, 19.407], [1.111, 10.634, 19.445], [-5.864, 7.15, 19.391], [0.256, 3.665, 19.423], [-4.78, 9.387, 20.004], [1.31, 5.894, 20.013], [-1.287, 11.14, 20.034], [-3.938, 16.394, 19.987], [-2.203, 4.147, 20.028], [-6.062, 11.964, 21.065], [0.025, 8.446, 21.103], [-2.564, 13.715, 21.075], [-0.856, 1.484, 21.065], [-3.48, 6.705, 21.065], [-0.362, 4.876, 22.187], [-2.951, 10.104, 22.208], [3.184, 6.598, 22.159], [0.5, 11.851, 22.257], [-6.496, 8.354, 22.116]]}}, {"contact_face": "(021)", "contact_strains_percent": [-2.4, -4.0], "area_angstrom2": 76.4, "formula": "Al32Er31Sb37Si24", "electron_barrier_eV": 1.04, "hole_barrier_eV": 0.53, "interface_energy_J_per_m2": 0.3, "k_mesh": [4, 4, 1], "largest_force_eV_per_angstrom": 0.119, "relaxation_settled": true, "thickest_mixed_layer_angstrom": 0.6, "contact_atoms": 55, "contact_atoms_over_3.6_angstrom_from_the_semiconductors": 39, "structure_from_the_learned_potential": {"lattice_angstrom": [[8.74, 0.0, 0.0], [0.0, 8.74, 0.0], [2.464, -1.945, 42.503]], "species": ["Er", "Er", "Er", "Si", "Si", "Si", "Si", "Si", "Si", "Er", "Er", "Er", "Er", "Er", "Er", "Sb", "Sb", "Sb", "Er", "Sb", "Sb", "Al", "Al", "Al", "Al", "Sb", "Sb", "Sb", "Sb", "Al", "Al", "Al", "Al", "Sb", "Sb", "Sb", "Sb", "Al", "Al", "Al", "Al", "Sb", "Sb", "Sb", "Sb", "Al", "Al", "Al", "Al", "Sb", "Sb", "Sb", "Sb", "Al", "Al", "Al", "Al", "Sb", "Sb", "Sb", "Sb", "Al", "Al", "Al", "Al", "Sb", "Sb", "Sb", "Sb", "Al", "Al", "Al", "Al", "Sb", "Sb", "Sb", "Sb", "Al", "Al", "Al", "Al", "Sb", "Sb", "Sb", "Sb", "Er", "Er", "Er", "Er", "Er", "Er", "Si", "Si", "Si", "Si", "Si", "Si", "Er", "Er", "Er", "Er", "Er", "Er", "Si", "Si", "Si", "Si", "Si", "Si", "Er", "Er", "Er", "Er", "Er", "Er", "Si", "Si", "Si", "Si", "Si", "Si", "Er", "Er", "Er"], "cartesian_positions_angstrom": [[7.418, 5.229, -19.046], [4.507, 8.207, -19.029], [1.655, 2.313, -19.025], [1.296, 4.946, -17.896], [7.12, 7.837, -17.874], [4.238, 2.025, -17.694], [2.861, 6.623, -17.306], [0.042, 0.641, -17.192], [5.882, 3.692, -16.98], [8.554, 3.225, -16.13], [5.383, 6.372, -16.085], [2.58, 0.431, -15.83], [0.191, 6.691, -15.779], [3.156, 3.969, -15.708], [6.146, 0.95, -15.633], [2.938, 6.717, -14.024], [6.806, 7.369, -13.628], [0.913, 4.458, -13.564], [6.563, 4.327, -13.375], [4.262, 2.133, -13.351], [8.533, 1.669, -13.332], [2.09, 2.253, -11.774], [6.389, 1.798, -11.624], [3.081, 6.622, -11.342], [5.671, 6.674, -11.266], [6.563, 4.26, -10.182], [2.184, 0.083, -10.107], [2.239, 4.375, -10.102], [6.516, 8.685, -9.781], [0.025, 4.38, -8.597], [4.39, 4.322, -8.529], [0.088, 8.73, -8.469], [4.256, 0.057, -8.409], [4.363, 6.532, -6.979], [4.369, 2.219, -6.897], [0.002, 6.524, -6.975], [0.008, 2.215, -6.985], [6.555, 2.185, -5.408], [6.555, 6.555, -5.408], [2.185, 2.185, -5.408], [2.185, 6.555, -5.408], [6.555, 4.37, -3.863], [6.555, 0.0, -3.863], [2.185, 4.37, -3.863], [2.185, 0.0, -3.863], [0.0, 0.0, -2.318], [0.0, 4.37, -2.318], [4.37, 0.0, -2.318], [4.37, 4.37, -2.318], [0.0, 2.185, -0.772], [0.0, 6.555, -0.772], [4.37, 2.185, -0.772], [4.37, 6.555, -0.772], [2.185, 6.555, 0.772], [2.185, 2.185, 0.772], [6.555, 6.555, 0.772], [6.555, 2.185, 0.772], [2.185, 0.0, 2.318], [2.185, 4.37, 2.318], [6.555, 0.0, 2.318], [6.555, 4.37, 2.318], [4.37, 4.37, 3.863], [4.37, 0.0, 3.863], [0.0, 4.37, 3.863], [0.0, 0.0, 3.863], [4.37, 6.555, 5.408], [4.37, 2.185, 5.408], [0.0, 6.555, 5.408], [0.0, 2.185, 5.408], [6.557, 2.18, 6.942], [6.558, 6.559, 6.943], [2.166, 2.176, 6.963], [2.197, 6.564, 6.958], [6.556, 4.368, 8.476], [6.568, -0.0, 8.489], [2.181, 4.374, 8.495], [2.182, 8.736, 8.542], [4.397, 4.047, 10.007], [8.706, 4.682, 10.023], [4.392, 8.52, 10.044], [8.724, 0.199, 10.077], [3.938, 6.245, 11.456], [0.496, 2.494, 11.49], [4.849, 1.858, 11.656], [8.177, 6.858, 11.704], [7.635, 1.076, 13.578], [4.798, 4.117, 13.645], [1.92, 6.956, 13.673], [8.332, 4.572, 13.728], [2.467, 1.732, 13.758], [5.431, 7.523, 13.761], [2.147, 4.298, 15.002], [5.035, 1.346, 15.081], [7.952, 7.174, 15.097], [6.691, 2.992, 15.596], [0.838, 0.107, 15.607], [3.779, 5.931, 15.701], [6.379, 5.573, 16.871], [3.433, 8.524, 16.878], [0.54, 2.686, 16.882], [6.879, 0.282, 17.048], [1.046, 6.118, 17.046], [3.974, 3.187, 17.035], [3.655, 5.798, 18.214], [6.58, 2.887, 18.228], [0.744, 8.726, 18.231], [5.284, 7.424, 18.909], [8.2, 4.514, 18.929], [2.372, 1.604, 18.93], [2.06, 4.201, 20.117], [4.984, 1.284, 20.115], [7.884, 7.124, 20.113], [8.391, 1.792, 20.257], [2.558, 7.615, 20.237], [5.471, 4.7, 20.231], [5.169, 7.312, 21.413], [8.058, 4.397, 21.441], [2.254, 1.461, 21.448], [6.804, 0.199, 22.138], [0.947, 6.026, 22.122], [3.885, 3.092, 22.12], [3.548, 5.705, 23.252], [6.502, 2.789, 23.35], [0.657, 8.632, 23.366]]}, "structure_relaxed_in_r2scan": {"lattice_angstrom": [[8.74, 0.0, 0.0], [0.0, 8.74, 0.0], [2.466, -1.94, 42.295]], "species": ["Er", "Er", "Er", "Si", "Si", "Si", "Si", "Si", "Si", "Er", "Er", "Er", "Er", "Er", "Er", "Sb", "Sb", "Sb", "Er", "Sb", "Sb", "Al", "Al", "Al", "Al", "Sb", "Sb", "Sb", "Sb", "Al", "Al", "Al", "Al", "Sb", "Sb", "Sb", "Sb", "Al", "Al", "Al", "Al", "Sb", "Sb", "Sb", "Sb", "Al", "Al", "Al", "Al", "Sb", "Sb", "Sb", "Sb", "Al", "Al", "Al", "Al", "Sb", "Sb", "Sb", "Sb", "Al", "Al", "Al", "Al", "Sb", "Sb", "Sb", "Sb", "Al", "Al", "Al", "Al", "Sb", "Sb", "Sb", "Sb", "Al", "Al", "Al", "Al", "Sb", "Sb", "Sb", "Sb", "Er", "Er", "Er", "Er", "Er", "Er", "Si", "Si", "Si", "Si", "Si", "Si", "Er", "Er", "Er", "Er", "Er", "Er", "Si", "Si", "Si", "Si", "Si", "Si", "Er", "Er", "Er", "Er", "Er", "Er", "Si", "Si", "Si", "Si", "Si", "Si", "Er", "Er", "Er"], "cartesian_positions_angstrom": [[7.421, 5.233, -18.945], [4.524, 8.218, -18.929], [1.666, 2.326, -18.922], [1.297, 4.957, -17.831], [7.131, 7.832, -17.816], [4.217, 2.005, -17.645], [2.876, 6.647, -17.228], [0.04, 0.64, -17.096], [5.889, 3.704, -16.852], [8.569, 3.222, -16.132], [5.396, 6.384, -16.074], [2.565, 0.452, -15.813], [0.179, 6.668, -15.748], [3.152, 3.961, -15.697], [6.134, 0.925, -15.631], [2.986, 6.746, -14.113], [6.876, 7.336, -13.634], [0.87, 4.45, -13.595], [6.547, 4.294, -13.489], [4.23, 2.142, -13.368], [8.513, 1.642, -13.343], [2.062, 2.241, -11.784], [6.36, 1.843, -11.648], [3.09, 6.611, -11.402], [5.683, 6.668, -11.313], [6.561, 4.269, -10.219], [2.18, 0.065, -10.132], [2.234, 4.384, -10.137], [6.507, 8.705, -9.832], [0.029, 4.378, -8.615], [4.386, 4.32, -8.558], [0.076, 8.734, -8.492], [4.256, 0.058, -8.429], [4.364, 6.532, -6.983], [4.368, 2.222, -6.908], [-0.001, 6.528, -6.982], [0.008, 2.214, -6.988], [6.555, 2.185, -5.408], [6.555, 6.555, -5.408], [2.185, 2.185, -5.408], [2.185, 6.555, -5.408], [6.555, 4.37, -3.863], [6.555, 0.0, -3.863], [2.185, 4.37, -3.863], [2.185, 0.0, -3.863], [0.0, 0.0, -2.318], [0.0, 4.37, -2.318], [4.37, 0.0, -2.318], [4.37, 4.37, -2.318], [0.0, 2.185, -0.772], [0.0, 6.555, -0.772], [4.37, 2.185, -0.772], [4.37, 6.555, -0.772], [2.185, 6.555, 0.772], [2.185, 2.185, 0.772], [6.555, 6.555, 0.772], [6.555, 2.185, 0.772], [2.185, 0.0, 2.318], [2.185, 4.37, 2.318], [6.555, 0.0, 2.318], [6.555, 4.37, 2.318], [4.37, 4.37, 3.863], [4.37, 0.0, 3.863], [0.0, 4.37, 3.863], [0.0, 0.0, 3.863], [4.37, 6.555, 5.408], [4.37, 2.185, 5.408], [0.0, 6.555, 5.408], [0.0, 2.185, 5.408], [6.553, 2.186, 6.956], [6.562, 6.55, 6.959], [2.167, 2.182, 6.973], [2.197, 6.561, 6.972], [6.553, 4.365, 8.518], [6.571, -0.001, 8.504], [2.178, 4.372, 8.521], [2.183, 8.74, 8.554], [4.382, 4.082, 10.066], [8.715, 4.659, 10.078], [4.396, 8.537, 10.073], [8.73, 0.197, 10.109], [3.918, 6.284, 11.516], [0.5, 2.479, 11.566], [4.821, 1.873, 11.698], [8.219, 6.853, 11.746], [7.592, 1.064, 13.615], [4.793, 4.114, 13.692], [1.919, 6.939, 13.714], [8.313, 4.583, 13.794], [2.471, 1.733, 13.807], [5.438, 7.486, 13.845], [2.13, 4.281, 15.006], [5.026, 1.32, 15.094], [7.944, 7.179, 15.126], [6.703, 3.01, 15.617], [0.854, 0.134, 15.604], [3.778, 5.926, 15.722], [6.361, 5.561, 16.856], [3.417, 8.507, 16.867], [0.538, 2.691, 16.896], [6.883, 0.287, 17.035], [1.037, 6.124, 17.025], [3.978, 3.176, 17.01], [3.636, 5.78, 18.227], [6.571, 2.867, 18.243], [0.727, 8.718, 18.242], [5.291, 7.434, 18.868], [8.198, 4.519, 18.895], [2.376, 1.603, 18.899], [2.05, 4.194, 20.068], [4.984, 1.284, 20.086], [7.877, 7.129, 20.08], [8.405, 1.802, 20.21], [2.562, 7.626, 20.172], [5.48, 4.708, 20.156], [5.162, 7.306, 21.366], [8.054, 4.392, 21.381], [2.252, 1.459, 21.392], [6.834, 0.236, 22.054], [0.962, 6.04, 22.01], [3.893, 3.111, 22.008], [3.55, 5.712, 23.157], [6.499, 2.811, 23.279], [0.673, 8.632, 23.291]]}}], "notes_on_the_results": {"notes": ["in cells 1 and 2 the two interfaces together are rich in the semiconductor's anions, as the search could choose among a face's endings and add atoms; a real contact with fewer to draw on could have another barrier", "the chemical potentials given are in the middle of the range that the two crystals allow; the search could add or remove atoms at those, as if from a reservoir, and the interface energy includes what that gained; had the two crystals been their only source, with pure elements left over, the same cells would give about 1.2 J/m², or less if those elements reacted in turn"]}, "run_times": ["structure search with the learned potential PET-MAD, 2 runs (124 to 174 atoms): 675 to 1,077 s each on 16 vCPUs (AMD EPYC).", "r²SCAN relaxation in our DFT code, 2 runs (124 to 174 atoms): 105 to 441 s each on 16 vCPUs (AMD EPYC).", "r²SCAN single point in our DFT code (174 atoms): 460 s on 60 vCPUs (AMD EPYC).", "r²SCAN single point in our DFT code (124 atoms): 230 s on 16 vCPUs (AMD EPYC)."]}